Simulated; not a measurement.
{"formula": "Ta2O3(TeO3)2", "space_group": "P2_1/c", "property": "point defect", "of": {"defect": "Te vacancy", "site": ["Te", "4e", 0.1292, 0.6367, 0.8162]}, "method": {"name": "r²SCAN supercell at one k-point, searched from several starting structures in PBEsol, corrected for its size, and set against HSE06's band edges", "program": "VASP 6.6.1, with our DFT code for the band edges and the permittivity, and pydefect 0.10.1 for the correction"}, "notes": ["At a charge of −2 or above, the vacancy's holes can bond the anions around it in many ways. So further starting structures brought those anions together, or moved one towards the empty site. The most promising new structures, if any, were also relaxed in r²SCAN, and count where it finds them clearly lower. A still lower one isn't ruled out.", "The remaining notes are on the crystal's structure and ground state.", "In a wide-gap oxide of Ti, V, Nb, Ta, Mo or W, the gap in r²SCAN is typically 0 to 15% below the measured edge of absorption, by our tests."], "caution": "Some of these results are doubtful; see the notes after them.", "values": {"host_band_gap_eV": 4.67, "stable_charges": [2, 1, 0, -4], "transition_levels": [{"charges": "+2/+1", "above_valence_band_eV": 0.91, "below_conduction_band_eV": 3.76}, {"charges": "+1/0", "above_valence_band_eV": 1.61, "below_conduction_band_eV": 3.06}, {"charges": "0/-4", "above_valence_band_eV": 2.24, "below_conduction_band_eV": 2.43}], "formation_energy_with_fermi_level_at_valence_band_top_eV": {"+2": 2.25, "+1": 3.16, "0": 4.77, "-1": 7.29, "-2": 9.42, "-4": 13.73}, "formation_energy_with_fermi_level_in_mid_gap_eV": 4.39, "growth_for_these_energies": {"favours_the_defect": "most", "chemical_potentials_from_elements_at_0_K_eV": {"Te": -1.11}, "in_equilibrium_with": ["O₂ gas at 1000 K and 1 bar", "solid Ta₆O₁₃(TeO₃)₂ (structure by analogy)"]}, "opposite_growth": {"chemical_potentials_from_elements_at_0_K_eV": {"Te": 0.0}, "in_equilibrium_with": ["elemental Te"], "adds_to_formation_energy_eV": 1.12}, "unpaired_electrons": {"+2": 0, "+1": 1, "0": 2, "-4": 0}, "capture_of_a_carrier": {"charge_before": -1, "captures": "hole", "zero_phonon_line_eV": 2.53, "relaxation_energy_eV": 1.17, "mean_phonon_energy_meV": 82, "huang_rhys_factor": null, "classical_barrier_to_nonradiative_capture_eV": 0.39, "emission_peak_if_radiative_eV": 1.35, "emission_width_at_300_K_eV": 0.76}}, "structure": {"cell": {"a": 7.155, "b": 7.557, "c": 14.731, "beta": 102.78}, "sites": [["Ta", "4e", 0.0538, 0.2011, 0.9329], ["Ta", "4e", 0.3671, 0.0042, 0.5986], ["Te", "4e", 0.1292, 0.6367, 0.8162], ["Te", "4e", 0.461, 0.064, 0.8338], ["O", "2a", 0, 0, 0], ["O", "2d", 0.5, 0, 0.5], ["O", "4e", 0.0946, 0.5923, 0.6886], ["O", "4e", 0.1142, 0.0977, 0.3531], ["O", "4e", 0.1751, 0.6705, 0.0526], ["O", "4e", 0.2076, 0.196, 0.5439], ["O", "4e", 0.2771, 0.0487, 0.7202], ["O", "4e", 0.2845, 0.065, 0.9104], ["O", "4e", 0.3986, 0.657, 0.8327], ["O", "4e", 0.4803, 0.1914, 0.3284]], "relaxed_in": "r²SCAN", "starting_structure": "a measured one from the Crystallography Open Database"}, "ground_state": {"method": "r²SCAN", "program": "our DFT code", "energy_above_hull_meV_per_atom": 0, "magnetic_order": "none"}, "notes_on_the_results": {"notes": ["Charges from +2 to −4 were calculated, in a supercell of 104 atoms whose images lie 10.4 Å apart. There, at one mean-value k-point, away from Γ, VASP relaxed 52 defect structures with PBEsol, and then, with r²SCAN, the best at each charge that the defect held. A relaxation stops, often at its first step in the second functional, once it is predicted to gain under 4 meV more in the first or 8 meV in the second, and that gain is counted. One that runs out of steps may have up to 50 meV left. The size correction (after Kumagai and Oba) uses a static permittivity of 20 to 27 by axis. Of two sites it is on the one that is lowest at a charge of −4, by 0.44 eV in PBEsol. Its other charges were started only there, and on another site its levels may differ.", "Aligned by the mean electrostatic potential, HSE06's valence-band top lies 0.61 eV below r²SCAN's, and its conduction-band bottom 0.32 eV above r²SCAN's, whose gap is 3.74 eV with the supercell's settings. These values leave out spin–orbit coupling, which narrows the ground state's gap by 0.10 eV. Unless it is said below, a deep level stays put while those edges move, so its depth changes by that edge's shift.", "The level (0/−4) takes more than one electron at once (negative U), and there the charge −1 lies 0.28 eV higher, −2 lies 0.17 eV higher and −3 lies 0.33 eV higher with its hole self-trapped (and its self-interaction taken out).", "At a charge of −4, its 3 nearest O (at first 1.86 to 1.89 Å away) move about 0.4 Å outwards. At a charge of 0, with two unpaired electrons and 97% of the atoms' spin on two O, one O atom nearby moves 1.2 Å towards the site, and then has 1 O at 1.22 Å, while 2 other O atoms move 0.7 to 0.8 Å. At a charge of +1, with one unpaired electron and 96% of the atoms' spin on three O, one O atom nearby moves 2.6 Å, into the empty site, and then has 2 O at 1.33 to 1.39 Å. At a charge of +2, one O atom nearby moves 2.7 Å, into the empty site, and then has 2 O at 1.28 to 1.31 Å.", "At a charge of −2 it or the atoms near it can rearrange, but the best such structure that was found misses being stable by 0.17 eV where it comes nearest: one O atom nearby moves 1.6 Å away from the site, and then has 1 Te at 1.86 Å and 1 Ta at 2.15 Å, while one other O atom moves 0.9 Å away from the site.", "At a charge of −1 the defect can capture a hole from the valence-band top, which frees 2.53 eV. The atoms then move, by 8.0 amu^½ Å in mass-weighted distance, and give 1.17 eV to phonons, so the emission peaks at 1.35 eV. Of that relaxation, 0.26 eV is the correction for the cell's size, mostly for the ions' polarisation beyond it. The motion and its forces are only those within the cell. By the forces that set off that motion, the phonons' mean energy is 82 meV, and so the Huang–Rhys factor is 14. That makes the band 0.73 eV wide at half its height in the cold, and 0.76 eV at 300 K. The two states' parabolas cross 0.39 eV up, which is the classical barrier to capture without light. Any error in HSE06's gap passes into these energies. This capture is at the level (0/−1), 2.53 eV above the valence-band top and 2.15 eV below the conduction-band bottom. That isn't among the levels above, since the state at a charge of −1 misses being stable by 0.28 eV where it comes nearest. In that state, with one unpaired electron and 95% of the atoms' spin on two O, one O atom nearby moves 1.7 Å, and then has 1 O at 1.32 Å. Stiff modes rule the phonons' mean energy, and far softer ones the atoms' motion, so that Huang–Rhys factor can't be trusted. The hole is taken from its band's edge, though by this method it first traps itself in this crystal, by 0.71 eV, which would lower the zero-phonon line by as much. In our tests in GaN, this method's emission peaks were 0.15 to 0.9 eV too low.", "With the Fermi level at the valence-band top, the formation energy is 11.82 eV at a charge of −3. By these runs that charge is never stable.", "O₂ is taken as no richer than at 1000 K and 1 bar, and all else is at 0 K. With the Fermi level less than 1.24 eV below the conduction-band bottom its energy is below zero, so it would form until it had pushed the Fermi level back.", "The size correction reaches 1.6 eV, so the energy at a charge of −4 is less sure. Each charge's spin was chosen at a k-point that splits degenerate levels, and in PBEsol unless another came close there, so a higher one may be the true one. Only the nearest neighbours are listed, so longer bonds may be left out. In such a compound of Ta, HSE06's gap may be too wide as well as too narrow, and the levels' depths err with it. The edges' error also passes into the formation energies of charged states, and of those with a shallow or localised carrier."], "on_the_method": {"known_error": "This sort of defect wasn't checked systematically, but donors' levels deeper than 0.1 eV were 0.4 eV from measured ones on average, and anion vacancies' 0.6 eV; formation energies were 0.5 eV off for Schottky and Frenkel pairs, nearly all in halides, and a like calculation of neutral oxygen vacancies was 0.8 eV off."}}, "run_times": {"this_property": ["Our DFT code, r²SCAN single point (52 atoms, 18 k-points): 15 s on 16 vCPUs (Intel Xeon).", "Our DFT code, HSE06 single point with band energies (52 atoms, 8 k-points, bands at 2 k-points): 2.1 min on 32 vCPUs (AMD EPYC).", "Our DFT code, r²SCAN single point with band energies (52 atoms, 24 k-points, bands at 4 k-points): 11 s on 16 vCPUs (AMD EPYC).", "Our DFT code, r²SCAN DFPT Γ-point phonons, permittivity and Born charges with their ground state (52 atoms, 18 k-points, further k-points of its own for the field's response): 2.8 min on 16 vCPUs (AMD EPYC).", "pydefect, finite-size charge corrections, 55 runs: 1 to 6 s each on 4 vCPUs, summing to 2.5 min.", "Its runs, timed or not, include those on the perfect crystal, and any on an element, but not those behind its hull of competing phases."]}}